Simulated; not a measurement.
{"formula": "NbRh3", "space_group": "Pm-3m", "property": "the elastic constants, and the bulk, shear and Young's moduli", "method": {"name": "small strains, starting from the crystal as relaxed in AM05", "program": "VASP 6.6.1", "run_in": "AM05", "as_run": ["VASP strained the relaxed crystal, in AM05."], "in_general": "The cell is strained slightly along each independent direction, its atoms are relaxed, and the elastic constants are read from the stresses, in the ground state's own method and magnetic order. The moduli are Hill's means for a dense polycrystal at 0 K. They say how a perfect crystal gives at first, and nothing of when it yields or breaks. Our DFT code, VASP or ABINIT gives the forces and stresses, and our own scripts fit the constants to them. Outside our DFT code they also relax the atoms, and they correct VASP's stress for its cutoff."}, "notes": ["VASP strained the relaxed crystal, in AM05."], "values": {"bulk_modulus_in_GPa": 284, "shear_modulus_in_GPa": 169, "Young's_modulus_in_GPa": 422}, "structure": {"cell": {"a": 3.839}, "sites": [["Nb", "1a", 0, 0, 0], ["Rh", "3c", 0, 0.5, 0.5]], "relaxed_in": "AM05", "starting_structure": "a measured one from the Crystallography Open Database"}, "notes_on_the_results": {"notes": ["Elastic constants in GPa (atoms relaxed under strains of about 2%): C₁₁ = 450, C₁₂ = 201, C₄₄ = 206.", "A polycrystal, by Hill's mean: bulk modulus 284 GPa, shear modulus 169 GPa, Young's modulus 422 GPa, Poisson's ratio 0.25."]}, "run_times": {"this_calculation": ["The learned potential PET-OMat, finite-difference Hessian to precondition DFT's relaxation, 2 runs (4 atoms): 1 s each on 4 vCPUs (AMD EPYC).", "VASP, AM05 relaxation in a fixed cell for the elastic constants, 2 runs (4 atoms, 19×19×19 k-mesh, 1 step): 5.4 to 6.1 min each on 16 vCPUs.", "Together these used 3.1 vCPU-hours."]}}